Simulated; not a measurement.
{"formula": "AuP", "space_group": "Imma", "property": "refractive index and optical absorption", "method": {"name": "r²SCAN by independent particles, moved to HSE06's gap, without excitons, local fields, phonons or spin–orbit coupling", "program": "dft", "known_error": "In our tests on 54 crystals with direct gaps over 1.2 eV, it missed the refractive index measured below the gap by 3% on average, while Abbe numbers were about a quarter too high, and absorption near the edge was often only half the measured."}, "notes": ["If p, d or f levels of Au form a band edge, spin–orbit coupling mixes them, which can brighten a weak or forbidden transition, though not one that parity forbids, and can shrink the spread between polarisations.", "The onsets share the error of HSE06's gap. In our tests on 150 semiconductors to which it gave 1 to 4 eV, HSE06 missed the measured gap by 0.3 eV on average, and was up to about 1 eV too narrow in ionic ones.", "Coordinates of k are in the reciprocal axes of the conventional cell."], "caution": "Some of these results are doubtful; see the notes after them.", "structure": {"cell": {"a": 3.28, "b": 8.631, "c": 6.446}, "sites": [["Au", "4a", 0, 0, 0], ["P", "4e", 0, 0.25, 0.136]], "relaxed_in": "r²SCAN", "starting_structure": "a calculated one from the Alexandria database"}, "values": {"refractive_index_at_long_wavelengths": 3.19, "electronic_permittivity": 10.2, "refractive_index_at_589_nm": 4.02, "refractive_index_at_589_nm_by_polarisation": {"along a": 4.54, "along b": 3.81, "along c": 3.66}, "birefringence_at_long_wavelengths": 0.318, "birefringence_at_589_nm": 0.877, "abbe_number": null, "onset_of_direct_absorption_at_1_per_μm_eV": 1.87, "onset_above_band_gap_eV": 0.73, "onset_of_direct_absorption_at_10_per_μm_eV": 2.22, "direct_absorption_at_589_nm_per_μm": 4.6, "efficiency_of_an_ideal_solar_cell_0.5_μm_thick_by_direct_absorption_percent": 15.3}, "ground_state": {"method": "r²SCAN", "program": "dft", "energy_above_hull_meV_per_atom": 0, "magnetic_order": "none"}, "notes_on_the_results": {"notes": ["Every transition is moved up by 0.40 eV, which makes the least direct gap 1.29 eV, as in HSE06. The band gap in HSE06 is 1.14 eV, and without phonons nothing is absorbed between the two.", "The transition across r²SCAN's least direct gap, at a point near k = (0.42, 0, 0), is forbidden or nearly so: its Kane energy 2|p|²/m is under 0.01 eV. The first transition at that point whose mean Kane energy is 1 eV or more lies 0.99 eV higher.", "Direct absorption that is under 1 per μm, but can still matter in a thick piece, begins at the least direct gap of 1.29 eV.", "Some polarisation reaches 1 per μm at 1.76 eV, and at 2.28 eV all of them do, a spread of 0.52 eV. By axis, it is first reached at 1.76 eV along a, 2.28 eV along b and 2.05 eV along c.", "Up to 8 eV, the mean ε₂, smoothed, has peaks of 14 at 3.3 eV and 13 at 4.3 eV.", "Light of 589 nm lies above the direct gap, so the index there is the real part of a complex one, which we haven't tested and which can change fast with the wavelength. The mean index rises by 0.3343 from 656 to 486 nm, for an Abbe number of 9.0, which doesn't count, since the crystal absorbs at or near those wavelengths.", "Sunlight (AM1.5G) offers 42.7 mA/cm² above the band gap of 1.14 eV, of which a film 500 nm thick on a mirror, with no reflection at its front, absorbs 20.0 by direct transitions. With only the radiative loss of a perfect absorber with that gap, a film's efficiency would be 15.3%.", "Spin–orbit coupling, which is left out, narrows the least direct gap by 0.09 eV, and may move the onsets by as much.", "The remaining notes are on the crystal's structure and ground state.", "At its size, the gap in r²SCAN is typically 20 to 40% too narrow, by our tests, and can be under half the real one."]}, "run_times": {"this_property": ["HSE06 single point with band energies (4 atoms, 256 k-points, bands at 3 k-points): 14 s on 16 vCPUs (AMD EPYC).", "r²SCAN single point with independent-particle optics, 2 runs (4 atoms, 384 k-points): 6 s (1 k-point for the optics, 7 empty bands) and 87 s (18 empty bands) on 4 vCPUs (AMD EPYC).", "Together these used 9.9 vCPU-minutes."]}}